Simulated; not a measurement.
{"formula": "Na", "space_group": "Im-3m", "property": "plasma frequency and Fermi velocity", "method": {"name": "r²SCAN", "program": "The DFT code and BoltzTraP2 26.3.1", "known_error": "In our tests on 28 metals, its plasma frequencies missed the measured ones by 13% in the median and were mostly too high, most of all in the magnets Fe and FeSn, at 1.7 and 2.6 times the measured."}, "notes": ["BoltzTraP2 interpolated the bands from 195 irreducible k-points. The sums over the Fermi surface are at 300 K, without spin–orbit coupling. The plasma frequency is Drude's, unscreened. All electrons are taken to have one mean free path λ, which isn't calculated. Correlations that make electrons heavier are left out."], "values": {"plasma_frequency_eV": 6.11, "rms_fermi_velocity_1e5_m_per_s": 10.9, "resistivity_times_mean_free_path_1e-16_ohm_m2": 14.3}, "measured": ["The measured plasma energy is 5.7 eV, by fitting optical data (quoted by Prandini et al., arXiv:1906.06942, 2019).", "Measured: plasma energy 5.7 eV (Drude fit to optical data).", "Measured: plasma energy 5.91 eV (from optical plasma edge, core polarisation neglected).", "Measured: plasma energy 5.71 eV (bcc, optical)."], "structure": {"cell": {"a": 4.224}, "sites": [["Na", "2a", 0, 0, 0]], "relaxed_in": "r²SCAN", "starting_structure": "a measured one from the Crystallography Open Database"}, "ground_state": {"method": "r²SCAN", "program": "dft", "energy_above_hull_meV_per_atom": 0, "magnetic_order": "none"}, "run_times": {"this_property": ["r²SCAN single point with band energies, 3 runs (1 atom, 11×11×11 k-mesh): from 2 s (bands at 84 k-points) to 3 s (bands at 320 k-points) on 4 vCPUs (AMD EPYC), summing to 7 s.", "BoltzTraP2, band interpolation and Boltzmann transport, 2 runs (1 atom, 1 band): 5 s (84 irreducible k-points) and 7 s (195 irreducible k-points) on 4 vCPUs (Intel Xeon).", "Together these used 76 vCPU-seconds."]}}